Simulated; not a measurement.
{"formula": "NiAu2", "space_group": "I4/mmm", "property": "Mössbauer parameters", "of": {"nucleus": "197Au"}, "method": {"name": "r²SCAN", "program": "dft", "known_error": "Those of linear gold(I) were 11 to 38% too small, and those of square-planar gold(III) up to 1.9 mm/s off, most of all where the measured one is near zero. These runs use the DFT code's usual PAW data, as the ground state did."}, "notes": ["The hyperfine field rests on the calculated magnetic order, leaves out its orbital and dipolar parts, which can be as large, and isn't given as a value. It has hardly been tested at this nucleus, and may be several times off.", "Spin–orbit coupling is left out, which can move the gradients at and beside Au. In our tests it moved some heavy elements' by next to nothing, and Bi's in Bi₂Se₃ by over half.", "The gradients are those of the magnetic state, whose order, uneven filling of the orbitals or slight distortion can give a site a gradient or an asymmetry that the structure's symmetry forbids."], "caution": "The crystal's structure or ground state is in some doubt; see the notes after the results.", "values": {"sites": {"Au": {"isomer_shift_mm_per_s": null, "quadrupole_splitting_mm_per_s": 0.28, "Vzz_1e21_V_per_m2": 2.66, "asymmetry": 0.16, "Vzz_axis": "at 41° to its shortest bond (to Ni)", "contact_hyperfine_field_T": null}}}, "structure": {"cell": {"a": 2.887, "c": 11.031}, "sites": [["Ni", "2a", 0, 0, 0], ["Au", "4e", 0, 0, 0.3466]], "relaxed_in": "r²SCAN", "starting_structure": "a calculated one from the Alexandria database"}, "ground_state": {"method": "r²SCAN", "program": "dft", "energy_above_hull_meV_per_atom": 77, "magnetic_order": "antiferromagnetic"}, "notes_on_the_results": {"notes": ["The parameters are for atoms at rest. Velocities are for the γ ray of 77.3 keV. The splitting has the sign of eQVzz, for the ground level's tabulated quadrupole moment Q of +547 mb (Stone, IAEA, INDC(NDS)-0833, 2021).", "At Au the isomer shift comes out as +1.00 mm/s.", "At Au the calculation gives a contact hyperfine field of size 13.3 T.", "By Löwdin's projections in the DFT code, Au's d orbitals hold 9.74 electrons, and dxy + dx²−y² − (dxz + dyz)/2 − dz² is 0.00, with z along the axis of Vzz. These counts move charge from anions to cations, so they compare only between sites with like neighbours, and to about 0.03 electron. A positive imbalance makes Vzz more positive, but uneven p orbitals, which aren't counted, often outweigh it.", "The isomer shift is against a source in Pt, from the density at the nucleus by a straight line that is fitted to the measured shifts of 12 sites. It misses those by nearly a fifth of their range, so the shift isn't given as a value.", "The remaining notes are on the crystal's structure and ground state.", "Only some starts reach its moments, and DFT often gives such a metal moments that the real one lacks, so this one's may not be real.", "In its magnetic order, a distortion strains the crystal by up to 0.6%, which is averaged out in the structure that is given."]}, "run_times": {"this_property": ["r²SCAN single point with electric field gradients (6 atoms, 4,320 k-points, spin-polarised): 39 s on 16 vCPUs (AMD EPYC).", "r²SCAN single point with electric field gradients on a coarser k-mesh as a check (6 atoms, 2,304 k-points, spin-polarised): 43 s on 16 vCPUs (Intel Xeon).", "r²SCAN single point (6 atoms, 972 k-points, spin-polarised): 6.9 min on 16 vCPUs (Intel Xeon).", "Together these used 2.2 vCPU-hours."]}}